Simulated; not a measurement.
{"formula": "AgAuAl", "space_group": "I4mm", "property": "orbital make-up of the electronic states", "method": {"name": "r²SCAN, with Löwdin's projections of the states", "program": "our DFT code", "known_error": "In our tests on 61 crystals, our DFT code and VASP agreed within 0.05 eV on a centre and 1 point on a share nine times in ten, but another choice of orbitals often changes a share by 10 to 60% of itself, and typically moves a centre by 0.1 eV, or by 0.3 for an early metal's d and 0.7 for a metal's p."}, "notes": ["Our DFT code projects the states on free atoms' orbitals, made orthogonal by Löwdin's method, and our own script averages over energy, so counts and shares are approximate.", "A shell's centre is the mean energy of the middle 80% of its filled states, over all its element's atoms, and its marks are the means around their 10% and 90% points. Its count includes its share of the bonds, so a formally empty shell has one too.", "Energies are from the Fermi level, and states are counted down to −12 eV, or −17 for Al 3p. A shell may have gaps between its marks, so its centre is a mean and needn't be a level. Weight in a distant band can pull a mark far out, and the centre too.", "Densities of states are of both spins, and are converged to about 5%, except beside narrow peaks and in dips. Those at the Fermi level are averaged over about 0.1 eV, so beside a steep edge they take in its tail.", "These states are calculated without spin–orbit coupling, which would split Au 5d."], "caution": "Some of these results are doubtful; see the notes after them.", "structure": {"cell": {"a": 3.315, "c": 8.955}, "sites": [["Ag", "2a", 0, 0, 0], ["Au", "2a", 0, 0, 0.3137], ["Al", "2a", 0, 0, 0.6676]], "relaxed_in": "r²SCAN", "starting_structure": "a calculated one from the Alexandria database"}, "values": {"filled_shells": {"Ag 4d": {"electrons_per_atom": 9.8, "centre_eV": -5.49, "lower_mark_eV": -6.9, "upper_mark_eV": -4.0}, "Au 5d": {"electrons_per_atom": 9.6, "centre_eV": -5.42, "lower_mark_eV": -7.0, "upper_mark_eV": -3.7}, "Al 3p": {"electrons_per_atom": 2.5, "centre_eV": -4.37, "lower_mark_eV": -8.1, "upper_mark_eV": -0.8}}, "states_at_the_fermi_level_per_eV_per_atom": 0.23, "mean_states_per_eV_per_atom_in_ranges_from_the_fermi_level": {"−1.5 to 0 eV": 0.27, "−0.3 to 0 eV": 0.24, "0 to 0.3 eV": 0.22, "0 to 1.5 eV": 0.21}, "shares_at_the_fermi_level_percent": {"Al 3p": 38, "Au 5d": 8, "Ag 4d": 6, "the rest": 49}, "states_at_the_fermi_level_per_eV_per_atom_of_its_element": {"Ag 4d": 0.041, "Au 5d": 0.053, "Al 3p": 0.26}}, "ground_state": {"method": "r²SCAN", "program": "our DFT code", "energy_above_hull_meV_per_atom": 78, "magnetic_order": "none"}, "notes_on_the_results": {"notes": ["Within 1.5 eV of the Fermi level the density of states, per eV and atom and averaged over about 0.1 eV, is highest (0.30) at the lower end of that range. Within 1.5 eV of the Fermi level it is lowest (0.16) at +0.65 eV.", "The rest of the states lies in shells that aren't named, such as most elements' outer s, or in no orbital, as between the atoms. At the Fermi level it is so large that the named shells are a poor description. Most metals' empty p shells aren't projected on, so their neighbours' counts and shares take in part of that weight."]}, "run_times": {"this_property": ["Our DFT code, r²SCAN single point with density of states (3 atoms, 11×11×11 k-mesh, 21×21×21 k-mesh for the density of states): 34 s on 4 vCPUs (Intel Xeon)."]}}